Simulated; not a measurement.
{"formula": "TlGdTe2", "space_group": "R-3m", "property": "electronic permittivity and Born charges", "method": {"name": "HSE06 perturbation theory, with the ions held, on the structure from r²SCAN+rVV10, in its magnetic order and averaged over that order's domains", "program": "our DFT code", "known_error": "In our tests of HSE06 on 15 magnetic insulators, beside four in which it gave no value or didn't finish, the electronic permittivity was typically 6% from the measured one, and no crystal's mean error was much over 10%, except in two compounds of Eu, whose values were 20 and 51% too high."}, "notes": ["The indices and the reflectance, at normal incidence, hold well below the gap and above the vibrations, and the polarisability is by Clausius and Mossotti's relation. A single permittivity is a mean over directions, and the single index and the reflectance follow from the mean electronic permittivity. The principal indices are listed lowest first, and the birefringence is their spread.", "Tensors have x along a and y in the plane of a and b, and a Born tensor is that of the atom at its site's listed position, with a row for each direction of the field.", "The structure's stability wasn't tested in HSE06.", "The values leave out spin–orbit coupling.", "The remaining notes are on the crystal's structure and ground state.", "Without spin–orbit coupling, a narrow gap in r²SCAN+rVV10 of a compound of Sb, Te, Hg or Tl can be too wide as well as too narrow.", "With spin–orbit coupling a gap in r²SCAN+rVV10 is usually too narrow, so it needn't be nearer the real one than the gap without.", "r²SCAN+rVV10 can choose the wrong magnetic order, or give one to a crystal that really has none."], "caution": "Some of these results are doubtful; see the notes after them.", "structure": {"cell": {"a": 4.447, "c": 24.242}, "sites": [["Tl", "3a", 0, 0, 0], ["Gd", "3b", 0, 0, 0.5], ["Te", "6c", 0, 0, 0.2392]], "relaxed_in": "r²SCAN+rVV10", "starting_structure": "a calculated one from the Materials Project"}, "values": {"electronic_permittivity": 8.67, "refractive_index": 2.94, "principal_refractive_indices": [2.919, 2.919, 2.994], "birefringence": 0.074, "reflectance_below_the_gap": 0.243, "electronic_polarisability_Å3_per_formula_unit": 23.8, "electronic_permittivity_tensor": [[8.52, 0, 0], [0, 8.52, 0], [0, 0, 8.96]], "born_charges_e": [{"site": "Tl", "mean": 2.23, "tensor": [[1.76, 0, 0], [0, 1.76, 0], [0, 0, 3.16]]}, {"site": "Gd", "mean": 3.71, "tensor": [[4.25, 0, 0], [0, 4.25, 0], [0, 0, 2.64]]}, {"site": "Te", "mean": -2.97, "tensor": [[-3.01, 0, 0], [0, -3.01, 0], [0, 0, -2.9]]}]}, "ground_state": {"method": "r²SCAN+rVV10", "program": "our DFT code", "energy_above_hull_meV_per_atom": 0, "magnetic_order": "antiferromagnetic"}, "repeats": [{"of": "the electrons' response", "report": ["Electronic permittivity: no result. In HSE06 the least direct gap is only 0.99 eV, and under 1 eV VASP's response needs more k-points than we give it time for."]}], "notes_on_the_results": {"notes": ["Those differ slightly, which adds to the error of any difference between the runs, and can by itself fail a check.", "The field's first k-mesh was too coarse, so HSE06's response is from a finer one.", "Where the gap without exact exchange is narrow or closed, as it is here, HSE06's electronic permittivity can be far off."]}, "run_times": {"this_property": ["Our DFT code, HSE06 single point (8 atoms, 36 k-points, spin-polarised): 35 s on 16 vCPUs (Intel Xeon).", "Our DFT code, HSE06 DFPT permittivity and Born charges with their ground state (8 atoms, 36 k-points, 48-point k-mesh for the field's response in a reduced basis, 12-point k-mesh for the exact exchange in that response, spin-polarised): 82 min on 32 vCPUs (Intel Xeon).", "Our DFT code, HSE06 DFPT permittivity and Born charges with their ground state (8 atoms, 128 k-points, further k-points of its own for the field's response, spin-polarised): 58 min on 32 vCPUs (Intel Xeon).", "Together these used 75 vCPU-hours."]}}